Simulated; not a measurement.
{"material": "amorphous SiO₂/largely crystalline HfO₂ with an oxide layer of 75% B and 25% Tm", "family": "dipole layers between amorphous silica and largely crystalline hafnia", "design": {"dopant": "Tm", "codopant": "B", "share": 75}, "added_cations_1e14_per_cm2": {"B": 5.44, "Tm": 1.81}, "method": "Learned potentials made this structure. NEP89 quenched the two films, and PET-MAD relaxed them, and then, with every mass set to 25 u, melted the middle of the stack at 5000 K, held it at 3200 K for 4.5 ps, cooled it to 1400 K in 9 ps and then to 100 K, and relaxed it. r²SCAN in our DFT code at 500 eV (PAW, Γ point, dipole correction) then relaxed it for up to 12 steps, towards 0.12 eV/Å. Atoms tagged 0 stayed where the potentials put them, and those tagged 2 moved as one body. The undoped stacks' and crystalline oxides' values were calculated beforehand in our DFT code, with the same PAW files. A threshold shift is the vacuum step of a blank, which is the same stack with a layer of HfO₂, less this stack's. The learned potential is poor for open 4f shells, so it melted Lu in place of Tm, and only the DFT relaxation tells the two apart. There Tm is trivalent, with its 4f electrons held in the core, so their levels are left out of the gap.", "check_against_measurements": "This method missed its check: for six elements, differences between mean shifts were 0.32 V off, where 0.25 was allowed and predicting no change gives 0.44. That supports a large change's direction, and not its size. The other quantities are unchecked. No measured shift was compared for B. No measured shift was compared for Tm.", "limits": "There is no silicon channel, gate metal or fixed charge, and the layer was put at the interface by hand. The potentials have no explicit long-range electrostatics. PET-MAD's energies favour large dipoles more than r²SCAN's do, so it probably exaggerates differences between layers. The slab's free faces can set its gap. The melt's height is fixed by an assumed volume for each oxide, which the added thickness mostly repeats.", "note": "This is one small glass. Its step scatters from glass to glass by 0.6 to 1.2 V, depending on the layer, so only the mean of many is a prediction. A state's shares are as our DFT code divides it among the atoms, and another division would give other shares.", "caution": "Some of these results are doubtful; see the notes after them.", "zero_of_the_shifts": "The blank only adds HfO₂ to HfO₂, which should shift nothing, yet its vacuum step lies 0.26 ± 0.05 V from that of the stack with no layer, for an unknown cause. So the zero of these shifts is unsure by about that much, and those from the blank were mostly more negative than the measured ones. This layer's mean shift is negative from the blank and positive from the stack with no layer, so the calculation doesn't show which way it moves a threshold.", "threshold_shift_of_all_cells_V": {"mean": -0.228, "standard_error": 0.086, "cells": 127, "mean_from_the_stack_with_no_layer": 0.036}, "r2SCAN": {"vacuum_step_hafnia_less_silica_eV": -1.962, "slab_gap_eV": 4.331, "highest_filled_state_shares": {"O": 0.95, "Si": 0.03, "Hf": 0.0, "B": 0.0, "Tm": 0.01}, "lowest_empty_state_shares": {"O": 0.39, "Si": 0.0, "Hf": 0.61, "B": 0.0, "Tm": 0.0}, "threshold_shift_V": 0.067, "largest_force_left_eV_per_angstrom": 0.105, "dopants": {"B": {"effective_coordination_number": 2.98, "oxygen_bond_angstrom": 1.371, "share_of_its_oxygens_on_Si": 0.29, "share_of_its_oxygens_on_Hf": 0.65}, "Tm": {"effective_coordination_number": 5.65, "oxygen_bond_angstrom": 2.229, "share_of_its_oxygens_on_Si": 0.25, "share_of_its_oxygens_on_Hf": 0.75}}, "Si_O_Si_bridges": 43, "oxygens_on_one_Si": 11, "O_O_bonds": 0}, "structure_from_the_learned_potentials": {"cell_angstrom": [10.5, 10.5, 29.0], "elements": "O O O O Si Si O Si Si Si Si O O Si O O O O Si O O O Si O O O Si Si O Si Si Si Si O O O O Si O O O Si O Si O O O O Si O O O O O O Si Si O Si O O O O O Si O O O O Si O O Hf O O O O O O O O O O O O O O Hf O Hf O Hf O O Hf O O O O O Hf Hf O Hf O O O O O Hf O Hf Hf Hf O Hf O Hf O Hf O O O O O O Hf Hf Hf O Hf O O O Hf Hf Hf O O O O Hf Hf O O B Tm B O O O O O B O O B O Tm B B O O O", "tags": "11100110101111110100100100100100010101110111101110000011010011101010010111211112112221122211221212112121222222211222121212121112221211212112111211111111111111111111", "positions_angstrom": [[10.123, 2.179, 11.548], [10.122, 4.67, 12.525], [10.3, 2.931, 15.444], [1.158, 9.436, 7.499], [10.282, 9.322, 8.305], [6.314, 6.195, 12.803], [4.675, 0.13, 13.873], [3.871, 9.848, 6.813], [9.125, 3.424, 12.014], [7.702, 5.45, 6.765], [3.432, 0.448, 9.706], [3.872, 6.889, 11.097], [1.763, 3.521, 10.933], [0.597, 5.984, 12.292], [2.803, 8.45, 13.024], [7.953, 3.007, 13.058], [6.388, 6.367, 6.566], [0.843, 9.734, 12.464], [8.786, 3.986, 9.158], [4.925, 8.612, 6.643], [10.343, 4.302, 9.217], [4.45, 1.598, 9.135], [5.206, 7.167, 7.326], [8.743, 9.175, 11.613], [5.641, 7.363, 8.891], [8.546, 9.056, 5.725], [3.388, 6.973, 12.662], [4.771, 2.083, 7.622], [7.656, 3.997, 6.03], [1.177, 4.667, 9.974], [1.164, 9.407, 5.887], [3.706, 4.853, 8.222], [9.131, 0.048, 6.128], [4.796, 5.02, 9.454], [3.899, 6.18, 7.286], [8.271, 3.81, 10.663], [9.299, 10.493, 7.758], [6.286, 3.214, 13.202], [5.511, 2.063, 12.333], [2.092, 5.988, 13.024], [9.624, 7.906, 7.845], [10.311, 8.837, 11.526], [0.947, 6.048, 10.729], [7.537, 9.323, 12.657], [4.052, 0.045, 11.162], [0.422, 7.996, 5.479], [1.941, 1.046, 10.228], [6.429, 6.602, 11.215], [5.189, 6.449, 10.176], [3.931, 3.467, 7.39], [6.352, 2.299, 7.489], [4.395, 0.877, 6.578], [0.125, 0.099, 5.422], [2.744, 9.601, 5.628], [6.419, 10.164, 11.901], [1.279, 2.051, 11.397], [9.46, 7.758, 6.209], [10.367, 7.429, 12.4], [7.792, 2.586, 6.836], [8.871, 6.288, 5.989], [5.844, 4.615, 12.531], [5.766, 3.225, 14.737], [6.864, 8.012, 13.344], [8.246, 1.367, 5.846], [5.113, 0.502, 12.335], [8.867, 2.793, 8.047], [1.734, 1.888, 12.945], [2.251, 5.004, 8.92], [7.91, 5.144, 8.37], [9.875, 4.202, 16.357], [3.472, 9.816, 8.401], [0.101, 9.136, 9.928], [2.181, 2.23, 18.04], [3.42, 9.448, 19.966], [1.525, 9.394, 23.576], [0.694, 4.338, 17.381], [0.632, 7.286, 17.756], [3.226, 2.266, 19.84], [5.979, 7.639, 17.671], [6.767, 5.895, 23.578], [6.727, 0.943, 18.569], [5.842, 2.581, 19.827], [1.839, 7.643, 21.759], [9.582, 9.398, 23.526], [9.579, 5.903, 23.533], [8.174, 10.223, 13.862], [0.468, 2.312, 19.261], [5.62, 0.646, 23.147], [4.37, 4.153, 21.566], [8.212, 5.899, 22.056], [5.732, 10.012, 16.49], [4.594, 7.757, 19.428], [4.369, 0.646, 21.56], [7.095, 4.148, 21.763], [7.174, 5.952, 18.114], [7.094, 0.647, 21.762], [5.769, 5.994, 19.663], [4.325, 5.906, 23.524], [8.433, 5.648, 19.825], [2.814, 2.224, 15.774], [5.624, 4.147, 23.15], [4.662, 0.549, 19.495], [7.094, 7.648, 21.765], [4.656, 4.27, 19.432], [1.843, 0.646, 21.758], [9.622, 0.647, 21.572], [9.581, 2.397, 23.527], [6.768, 9.398, 23.578], [1.84, 4.15, 21.753], [2.957, 9.395, 22.042], [4.326, 9.398, 23.515], [10.036, 0.415, 19.598], [1.178, 1.589, 14.799], [0.377, 0.645, 23.153], [9.621, 4.15, 21.573], [5.619, 7.647, 23.151], [8.279, 2.369, 19.829], [0.378, 4.146, 23.154], [0.537, 5.687, 19.69], [0.375, 7.644, 23.157], [0.586, 9.338, 19.608], [1.524, 5.892, 23.577], [8.42, 7.66, 18.208], [1.524, 2.399, 23.57], [5.729, 4.451, 17.656], [3.622, 0.774, 17.735], [3.992, 10.478, 15.731], [2.96, 5.897, 22.045], [8.21, 9.397, 22.054], [4.327, 2.398, 23.514], [9.812, 4.135, 19.404], [6.768, 2.397, 23.574], [3.276, 6.056, 16.198], [9.193, 0.195, 17.726], [8.212, 2.397, 22.053], [10.035, 7.615, 19.381], [2.959, 2.399, 22.04], [5.849, 9.348, 19.509], [8.476, 9.564, 19.908], [9.622, 7.644, 21.572], [3.2, 3.986, 17.933], [1.938, 5.914, 18.139], [7.318, 9.429, 18.049], [4.369, 7.646, 21.562], [7.676, 5.774, 13.688], [7.009, 2.006, 19.361], [6.101, 8.072, 15.422], [8.071, 5.754, 14.985], [3.223, 5.884, 19.825], [2.039, 10.168, 14.51], [9.352, 5.349, 15.331], [9.821, 0.136, 15.439], [7.18, 6.174, 15.948], [1.899, 9.427, 13.331], [4.792, 6.67, 13.53], [3.25, 7.631, 17.875], [3.478, 7.374, 16.534], [8.022, 9.106, 15.959], [4.403, 4.132, 16.007], [10.123, 0.372, 16.764], [8.623, 9.947, 15.097], [8.742, 4.247, 17.594], [0.876, 0.865, 16.983], [3.866, 8.384, 15.7]]}, "structure_after_r2SCAN": {"cell_angstrom": [10.5, 10.5, 29.0], "elements": "O O O O Si Si O Si Si Si Si O O Si O O O O Si O O O Si O O O Si Si O Si Si Si Si O O O O Si O O O Si O Si O O O O Si O O O O O O Si Si O Si O O O O O Si O O O O Si O O Hf O O O O O O O O O O O O O O Hf O Hf O Hf O O Hf O O O O O Hf Hf O Hf O O O O O Hf O Hf Hf Hf O Hf O Hf O Hf O O O O O O Hf Hf Hf O Hf O O O Hf Hf Hf O O O O Hf Hf O O B Tm B O O O O O B O O B O Tm B B O O O", "tags": "11100110101111110100100100100100010101110111101110000011010011101010010111211112112221122211221212112121222222211222121212121112221211212112111211111111111111111111", "positions_angstrom": [[10.144, 2.104, 11.477], [10.166, 4.556, 12.487], [10.202, 2.623, 15.172], [1.158, 9.436, 7.499], [10.282, 9.322, 8.305], [6.359, 5.993, 12.672], [4.714, -0.08, 13.707], [3.871, 9.848, 6.813], [9.151, 3.333, 11.972], [7.702, 5.45, 6.765], [3.406, 0.443, 9.644], [3.907, 6.763, 11.023], [1.769, 3.494, 10.903], [0.601, 5.895, 12.28], [2.786, 8.297, 12.821], [7.997, 2.852, 13.007], [6.388, 6.367, 6.566], [0.811, 9.62, 12.399], [8.786, 3.986, 9.158], [4.925, 8.612, 6.643], [10.341, 4.292, 9.212], [4.45, 1.598, 9.135], [5.206, 7.167, 7.326], [8.714, 8.951, 11.461], [5.641, 7.363, 8.891], [8.546, 9.056, 5.725], [3.402, 6.818, 12.57], [4.771, 2.083, 7.622], [7.656, 3.997, 6.03], [1.177, 4.648, 9.958], [1.164, 9.407, 5.887], [3.706, 4.853, 8.222], [9.131, 0.048, 6.128], [4.841, 4.946, 9.393], [3.899, 6.18, 7.286], [8.278, 3.772, 10.658], [9.299, 10.493, 7.758], [6.331, 2.977, 13.092], [5.64, 1.842, 12.148], [2.115, 5.843, 12.973], [9.624, 7.906, 7.845], [10.299, 8.7, 11.464], [0.937, 6.027, 10.719], [7.467, 9.102, 12.448], [3.95, -0.016, 11.1], [0.422, 7.996, 5.479], [1.904, 1.037, 10.083], [6.485, 6.365, 11.095], [5.221, 6.364, 10.104], [3.931, 3.467, 7.39], [6.352, 2.299, 7.489], [4.395, 0.877, 6.578], [0.125, 0.099, 5.422], [2.744, 9.601, 5.628], [6.321, 9.865, 11.648], [1.29, 2.002, 11.282], [9.46, 7.758, 6.209], [10.369, 7.333, 12.425], [7.792, 2.586, 6.836], [8.871, 6.288, 5.989], [5.835, 4.413, 12.525], [5.766, 2.856, 14.597], [6.856, 7.779, 13.156], [8.246, 1.367, 5.846], [5.124, 0.315, 12.178], [8.867, 2.793, 8.047], [1.813, 1.733, 12.789], [2.251, 5.004, 8.92], [7.91, 5.144, 8.37], [9.826, 3.883, 16.104], [3.472, 9.816, 8.401], [0.138, 9.089, 9.905], [2.147, 1.921, 17.781], [3.426, 9.093, 19.648], [1.534, 9.023, 23.262], [0.646, 3.984, 17.122], [0.568, 6.906, 17.451], [3.228, 1.921, 19.55], [5.92, 7.252, 17.392], [6.777, 5.524, 23.265], [6.718, 0.576, 18.292], [5.848, 2.257, 19.498], [1.849, 7.272, 21.446], [9.592, 9.028, 23.213], [9.588, 5.532, 23.22], [8.026, 10.062, 13.647], [0.458, 1.977, 19.014], [5.629, 0.275, 22.834], [4.379, 3.782, 21.252], [8.221, 5.528, 21.743], [5.676, 9.646, 16.295], [4.59, 7.389, 19.121], [4.379, 0.275, 21.247], [7.104, 3.777, 21.449], [7.144, 5.586, 17.83], [7.103, 0.276, 21.449], [5.773, 5.624, 19.397], [4.335, 5.535, 23.21], [8.436, 5.307, 19.526], [2.726, 2.005, 15.564], [5.633, 3.776, 22.837], [4.666, 0.18, 19.19], [7.103, 7.277, 21.452], [4.639, 3.922, 19.131], [1.852, 0.275, 21.445], [9.631, 0.276, 21.259], [9.591, 2.026, 23.214], [6.778, 9.027, 23.265], [1.849, 3.779, 21.44], [2.967, 9.024, 21.729], [4.336, 9.027, 23.202], [10.043, 0.06, 19.285], [1.126, 1.331, 14.567], [0.386, 0.274, 22.84], [9.63, 3.779, 21.26], [5.628, 7.276, 22.838], [8.278, 1.999, 19.522], [0.387, 3.775, 22.841], [0.535, 5.342, 19.422], [0.384, 7.273, 22.844], [0.583, 8.983, 19.285], [1.533, 5.521, 23.263], [8.374, 7.302, 17.901], [1.534, 2.028, 23.256], [5.664, 4.135, 17.355], [3.588, 0.469, 17.457], [3.968, 10.183, 15.526], [2.969, 5.526, 21.732], [8.219, 9.026, 21.741], [4.336, 2.027, 23.201], [9.806, 3.792, 19.113], [6.777, 2.026, 23.261], [3.203, 5.757, 15.894], [9.156, -0.158, 17.435], [8.221, 2.026, 21.74], [9.994, 7.273, 19.071], [2.968, 2.028, 21.727], [5.85, 8.976, 19.222], [8.498, 9.182, 19.604], [9.631, 7.273, 21.259], [3.149, 3.678, 17.668], [1.902, 5.572, 17.874], [7.308, 9.084, 17.754], [4.378, 7.275, 21.249], [7.786, 5.596, 13.45], [7.006, 1.657, 19.055], [6.017, 7.736, 15.194], [8.12, 5.51, 14.756], [3.22, 5.542, 19.536], [2.061, 9.948, 14.381], [9.391, 5.115, 15.144], [9.786, -0.185, 15.15], [7.164, 5.846, 15.681], [1.892, 9.252, 13.19], [4.813, 6.49, 13.426], [3.193, 7.284, 17.61], [3.391, 7.066, 16.258], [7.969, 8.798, 15.663], [4.31, 3.817, 15.716], [10.088, 0.04, 16.476], [8.546, 9.687, 14.833], [8.684, 3.89, 17.317], [0.825, 0.553, 16.728], [3.777, 8.099, 15.458]]}, "notes_on_the_results": {"known_limit": "Where our DFT code holds a lanthanide's 4f shell in the core, it uses pslibrary's PAW files with an added f projector. That projector was set by agreement with VASP, so a repeat in VASP isn't wholly independent. "}, "run_times": ["melt and quench of 2 cells with the learned potential PET-MAD, 64 runs (164 atoms): 2,099 to 4,952 s each on 4 vCPUs (AMD EPYC, Intel Xeon).", "r²SCAN relaxation in our DFT code, 128 runs (164 atoms): 104 to 811 s each on 16 vCPUs (AMD EPYC, Intel Xeon).", "HSE06 single point in our DFT code, 4 runs (164 atoms): 453 to 1,046 s each on 16 vCPUs (AMD EPYC, Intel Xeon)."]}